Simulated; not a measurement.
{"formula": "FrK2Yb(PO4)2", "space_group": "P-3m1", "property": "magnetic ground state among collinear orders", "method": {"name": "r²SCAN", "program": "dft", "known_error": "On compounds of Ce, Yb and the actinides in our tests, it told rightly whether a magnet has a net moment or is an antiferromagnet in 29 of 41, and gave moments to 30 of 43 that have no magnetic order."}, "notes": ["The moments are spins alone, and a site's is that within a sphere whose radius is about 0.4 of its atom's shortest bond.", "The values with spin–orbit coupling rest on a further run, with no atom moved and the spins started along c. All the others leave it out.", "Nearly all the compounds of Fr from which the hull is built are copies of like elements' compounds, so a missing competing phase is likelier than usual.", "r²SCAN binds trivalent Yb too weakly, by about 0.6 eV for each Yb atom beyond its usual error, and divalent YbCl₂ by 0.4, in our tests against measurement. It also puts Yb's filled 4f levels too high, which narrows the gap of a compound of divalent Yb or closes it.", "Beside the open 4f shell of trivalent Ce, Eu or Yb, the gap in r²SCAN usually opens at the 4f levels, and was 4 to 8 times too narrow in our tests on five oxides.", "With spin–orbit coupling a gap in r²SCAN is usually too narrow, so it needn't be nearer the real one than the gap without."], "caution": "Some of these results are doubtful; see the notes after them.", "structure": {"cell": {"a": 5.648, "c": 8.009}, "sites": [["Fr", "1a", 0, 0, 0], ["K", "2d", "1/3", "2/3", 0.2541], ["Yb", "1b", 0, 0, 0.5], ["P", "2d", "1/3", "2/3", 0.7258], ["O", "2d", "1/3", "2/3", 0.9148], ["O", "6i", 0.1847, 0.8153, 0.6582]], "relaxed_in": "r²SCAN", "starting_structure": "a guess, made by putting other elements into another crystal's structure, with its cell estimated from like compounds, by learned potentials and a fit to DFT's volumes"}, "values": {"magnetic_order": "ferromagnetic", "kind_of_order_is_decided_in_this_method": false, "net_moment_μB_per_formula_unit": 1.0, "magnetisation_T": 0.053, "site_moments_μB": {"Yb": 0.93}, "with_spin_orbit": {"sizes_of_spin_moments_μB": {"Yb": 0.85}, "net_spin_moment_μB_per_formula_unit": 0.92}, "without_it_on_the_same_k_points": {"sizes_of_spin_moments_μB": {"Yb": 0.93}, "net_spin_moment_μB_per_formula_unit": 1.0}, "list_of_orders": [{"order": "spins opposed in 2/3 of the Yb–Yb pairs at 5.65 Å and all at 8.01 Å", "energy_meV_per_magnetic_atom": -0.2}, {"order": "spins opposed in 2/3 of the Yb–Yb pairs at 5.65 Å and none at 8.01 Å", "energy_meV_per_magnetic_atom": -0.2}, {"order": "parallel spins", "energy_meV_per_magnetic_atom": 0}, {"order": "spins opposed in none of the Yb–Yb pairs at 5.65 Å and all at 8.01 Å", "energy_meV_per_magnetic_atom": 0.0}]}, "ground_state": {"method": "r²SCAN", "program": "dft", "energy_above_hull_meV_per_atom": 0}, "notes_on_the_results": {"notes": ["By their coarse meshes of k-points, the list's energies can be several meV off.", "The lowest orders that were compared lie within 1 meV per magnetic atom of each other, so in this method the crystal would order only below about 10 K, if at all, unless other pairs of spins couple more strongly.", "The magnetic order is undecided, since the lowest states are too close to rank with confidence. One of them has opposed spins and no net moment, and the values are for another.", "No state is clearly lower than this one, of those found from five collinear starts. The list's distances and energies, per Yb, are from rougher runs with fewer k-points, on the structure relaxed from parallel spins. With the full k-points, and relaxed only where that promised a gain, the best other state lies 0.2 meV per Yb lower. That is so slight that parallel spins are shown by convention. The gap depends on the order: in r²SCAN and on the same k-points, another state, with opposed spins and no net moment, has a gap that is 0.08 eV wider. The list leaves out the state without moments, which lies at +704."]}}